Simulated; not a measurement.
{"formula": "La4CoAg3", "space_group": "P4/mmm", "property": "relaxed structure and formation energy", "method": {"name": "r²SCAN", "program": "dft", "known_error": "On magnetic metals in our tests, it missed measured formation enthalpies by 0.08 eV per atom and volumes by 2% on average. Its competing phases and elements may have used any of our builds. Put on one zero, their energies agreed within 0.13 meV per atom in nine of ten, but about one magnetic run in fifty ended in another state."}, "notes": ["A learned potential took the relaxation's first steps, and DFT finished it. No distortion of lower symmetry was looked for, except any that an order of spins or orbitals brings, so the crystal may be unstable against one.", "The hull is built from a list of measured and predicted phases of these elements, in the same method. Most of those were relaxed by a learned potential and then loosely by DFT, which in a few left the potential's cell as it was.", "In our tests the cohesive energies of 22 transition metals missed by 0.4 eV per atom on average, and a compound carries its elements' errors in proportion.", "The states at the Fermi level are averaged over about 0.1 eV.", "A label such as La1 counts that element's sites, in the structure's order.", "The formation energy is relative to double hcp La, ferromagnetic fcc Co (lower in r²SCAN than its usual form) and fcc Ag.", "Our list of phases has no other structure of this formula, so none was compared.", "r²SCAN puts the magnetic metals Cr, Fe and Co too low in energy beside many of their compounds, so one that has been made can seem unstable, most of all where that element is among its competing phases. In our tests, the formation energies of CoSb, Co₂P, Zr₂Co, HfCo₂, FeGe, FeSi and Cr₃Si lay about 0.1 to 0.2 eV per atom above measured ones, but those of Pt's alloys with Cr or Fe (CrPt₃, FePt, FePt₃ and Fe₃Pt) lay about as far below.", "r²SCAN can give a metal moments that are too large, or that the real one lacks, and can choose the wrong order."], "structure": {"cell": {"a": 3.703, "c": 15.441}, "sites": [["La", "2g", 0, 0, 0.1108], ["La", "2g", 0, 0, 0.3717], ["Co", "1c", 0.5, 0.5, 0], ["Ag", "1d", 0.5, 0.5, 0.5], ["Ag", "2h", 0.5, 0.5, 0.2432]], "relaxed_in": "r²SCAN", "before_relaxation": {"source": "a calculated one from the Alexandria database", "space_group": "P4/mmm", "cell": {"a": 3.673, "c": 15.486}, "sites": [["La", "2g", 0, 0, 0.1045], ["La", "2g", 0, 0, 0.3691], ["Co", "1c", 0.5, 0.5, 0], ["Ag", "1d", 0.5, 0.5, 0.5], ["Ag", "2h", 0.5, 0.5, 0.2399]]}}, "values": {"formation_energy_eV_per_atom": -0.18, "energy_above_hull_meV_per_atom": 38, "cohesive_energy_eV_per_atom": 3.81, "band_gap_eV": 0.0, "states_at_fermi_level_per_eV_per_atom": 0.86, "unenhanced_sommerfeld_coefficient_mJ_per_K2_per_mol_of_atoms": 2.03, "density_g_per_cm3": 7.36, "volume_Å3_per_atom": 26.47, "magnetic_order": "antiferromagnetic", "kind_of_order_is_decided_in_this_method": true, "net_moment_μB_per_formula_unit": 0.0, "dimensions_of_bonding": 3, "is_polar": false, "nearest_neighbours_Å": {"La–Co": 3.13, "La–Ag": 3.28}, "neighbours": {"La1": "4 Co at 3.13 Å, 4 Ag at 3.32 Å and 6 La (1 at 3.42, 4 at 3.70 and 1 at 4.03 Å)", "La2": "8 Ag (4 at 3.28 and 4 at 3.29 Å) and 6 La (4 at 3.70, 1 at 3.96 and 1 at 4.03 Å)", "Co": "8 La at 3.13 Å [cube]", "Ag1": "8 La at 3.28 Å and 4 Ag at 3.70 Å", "Ag2": "8 La (4 at 3.29 and 4 at 3.32 Å) and 4 Ag at 3.70 Å"}, "shortest_distances_of_other_pairs_Å": {"Co–Co": 3.7, "Co–Ag": 3.76}, "lowest_mixture_of_other_formulas": [{"formula": "LaAg", "space_group": "Pnma", "share_of_atoms": 0.75, "formation_energy_eV_per_atom": -0.268, "structure_is_by_analogy": true}, {"formula": "LaCo", "space_group": "P6_3/mmc", "share_of_atoms": 0.25, "formation_energy_eV_per_atom": -0.07, "structure_is_from": "our own calculations"}], "energy_above_that_mixture_meV_per_atom": 38}, "run_times": {"relaxation_and_ground_state": ["The learned potential PET-OMat, first guess at the structure, which DFT may not use (8 atoms): 9 s on 4 vCPUs (AMD EPYC).", "r²SCAN single point, 10 runs: from 11 s (8 atoms, 196 k-points, light settings) to 58 s (16 atoms, 98 k-points, spin-polarised, light settings) on 4 vCPUs (AMD EPYC), summing to 5.8 min.", "r²SCAN single point, 5 runs (spin-polarised): from 20 s (16 atoms, 128 k-points, light settings) to 65 s (32 atoms, 98 k-points, light settings) on 16 vCPUs (AMD EPYC), summing to 3.1 min.", "r²SCAN relaxation (8 atoms, 196 k-points, spin-polarised, 5 steps): 19 s on 16 vCPUs (AMD EPYC).", "r²SCAN single point with band energies (16 atoms, 200 k-points, bands at 96 k-points, spin-polarised): 82 s on 16 vCPUs (AMD EPYC).", "Together these used 1.7 vCPU-hours."]}}